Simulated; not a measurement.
{"material": "amorphous SiO₂/largely crystalline HfO₂ with an oxide layer of 75% B and 25% P", "family": "dipole layers between amorphous silica and largely crystalline hafnia", "design": {"dopant": "P", "codopant": "B", "share": 75}, "added_cations_1e14_per_cm2": {"B": 5.44, "P": 1.81}, "method": "Learned potentials made this structure. NEP89 quenched the two films, and PET-MAD relaxed them, and then, with every mass set to 25 u, melted the middle of the stack at 5000 K, held it at 3200 K for 4.5 ps, cooled it to 1400 K in 9 ps and then to 100 K, and relaxed it. r²SCAN at 500 eV (PAW, Γ point, dipole correction) then relaxed it for up to 12 steps, towards 0.12 eV/Å. Atoms tagged 0 stayed where the potentials put them, and those tagged 2 moved as one body. The undoped stacks' and crystalline oxides' values were calculated beforehand in the DFT code, with the same PAW files. A threshold shift is the vacuum step of a blank, which is the same stack with a layer of HfO₂, less this stack's. In trials with P alone, no chain of bonds joined the silica to the hafnia in 3 of 16 cells. The shift of such a cell is that of two separate faces with the oxide between them, and not of a bonded gate stack.", "check_against_measurements": "This method missed its check: for six elements, differences between mean shifts were 0.32 V off, where 0.25 was allowed and predicting no change gives 0.44. That supports a large change's direction, and not its size. The other quantities are unchecked. No measured shift was compared for B. No measured shift was compared for P.", "limits": "There is no silicon channel, gate metal or fixed charge, and the layer was put at the interface by hand. The potentials have no explicit long-range electrostatics. PET-MAD's energies favour large dipoles more than r²SCAN's do, so it probably exaggerates differences between layers. The slab's free faces can set its gap. The melt's height is fixed by an assumed volume for each oxide, which the added thickness mostly repeats.", "note": "This is one small glass. Its step scatters from glass to glass by 0.6 to 1.2 V, depending on the layer, so only the mean of many is a prediction. A state's shares are as the DFT code divides it among the atoms, and another division would give other shares.", "zero_of_the_shifts": "The blank only adds HfO₂ to HfO₂, which should shift nothing, yet its vacuum step lies 0.26 ± 0.05 V from that of the stack with no layer, for an unknown cause. So the zero of these shifts is unsure by about that much, and those from the blank were mostly more negative than the measured ones.", "threshold_shift_of_all_cells_V": {"mean": -0.31, "standard_error": 0.099, "cells": 124, "mean_from_the_stack_with_no_layer": -0.061}, "r2SCAN": {"vacuum_step_hafnia_less_silica_eV": 1.43, "slab_gap_eV": 1.687, "highest_filled_state_shares": {"Si": 0.0, "O": 0.95, "Hf": 0.05, "B": 0.0, "P": 0.0}, "lowest_empty_state_shares": {"Si": 0.48, "O": 0.52, "Hf": 0.0, "B": 0.0, "P": 0.0}, "threshold_shift_V": -3.451, "largest_force_left_eV_per_angstrom": 0.146, "dopants": {"B": {"effective_coordination_number": 2.96, "oxygen_bond_angstrom": 1.374, "share_of_its_oxygens_on_Si": 0.12, "share_of_its_oxygens_on_Hf": 0.69}, "P": {"effective_coordination_number": 3.84, "oxygen_bond_angstrom": 1.53, "share_of_its_oxygens_on_Si": 0.25, "share_of_its_oxygens_on_Hf": 0.5}}, "Si_O_Si_bridges": 45, "oxygens_on_one_Si": 5, "O_O_bonds": 0}, "structure_from_the_learned_potentials": {"cell_angstrom": [10.5, 10.5, 29.0], "elements": "Si O O Si O O Si O O O O O O O O O O O Si Si O Si O O O O Si Si O O Si O O Si Si O Si O Si Si O O O O Si Si O O O O O O O Si Si O O O Si Si Si O O Si O O O Si O O O Si O Hf Hf O Hf O O O Hf O O Hf O O O O O O Hf Hf Hf O O O O Hf O Hf Hf O O Hf Hf O O Hf O Hf Hf O Hf O Hf O Hf O O O O O Hf O O Hf O O O Hf O O O O O O O O O O O Hf O Hf B B O B O O O O O O O O B O O B O P B P O O", "tags": "1101100101110010011011110110010001000101000001111001001000110110100010101112221221122122211212112222111212211222211211112211221211212112212211121111111111111111111111", "positions_angstrom": [[6.728, 0.125, 11.399], [3.658, 6.709, 9.716], [6.627, 9.704, 5.364], [1.209, 0.438, 11.284], [6.838, 3.886, 12.523], [6.718, 4.893, 7.558], [4.509, 2.993, 8.271], [5.876, 2.928, 9.128], [7.6, 8.615, 7.656], [2.672, 10.443, 11.782], [5.377, 5.77, 11.383], [7.019, 9.818, 10.032], [5.556, 5.339, 5.221], [1.045, 4.351, 5.881], [3.786, 9.558, 9.647], [8.348, 3.036, 8.221], [1.243, 9.675, 5.495], [7.52, 4.715, 10.14], [1.08, 6.238, 11.247], [0.204, 8.68, 6.271], [4.614, 8.381, 11.598], [9.185, 10.387, 12.763], [7.868, 1.933, 15.939], [9.034, 8.163, 9.727], [4.457, 6.346, 7.34], [0.202, 0.456, 12.538], [4.985, 7.121, 10.593], [7.862, 9.688, 6.441], [9.864, 2.401, 6.184], [1.137, 4.731, 10.431], [4.021, 10.445, 8.381], [7.293, 3.114, 5.773], [2.915, 6.08, 5.248], [1.249, 3.316, 9.767], [3.371, 5.82, 8.403], [4.822, 3.277, 6.691], [7.117, 3.914, 8.802], [0.553, 9.991, 10.162], [1.555, 5.878, 6.137], [6.887, 5.19, 11.592], [3.652, 4.265, 8.82], [3.831, 10.454, 5.26], [1.917, 5.953, 7.718], [3.85, 1.557, 8.47], [6.113, 4.17, 6.219], [4.077, 9.871, 11.185], [6.296, 7.44, 9.65], [10.236, 6.356, 12.078], [8.232, 0.722, 11.709], [1.891, 1.73, 6.113], [5.171, 9.845, 7.399], [5.166, 0.597, 11.118], [8.015, 0.734, 6.929], [0.844, 2.901, 6.618], [9.013, 7.151, 12.83], [9.223, 9.119, 5.763], [2.683, 10.059, 7.545], [0.941, 3.118, 8.231], [0.089, 8.588, 9.451], [7.488, 8.476, 9.262], [2.395, 0.167, 6.058], [2.345, 6.174, 12.272], [9.111, 8.781, 12.532], [8.362, 2.306, 6.75], [1.016, 7.395, 10.098], [4.749, 7.971, 5.341], [0.517, 7.113, 5.88], [4.431, 6.442, 5.726], [7.705, 6.478, 12.141], [0.293, 8.938, 7.878], [1.364, 2.01, 10.644], [5.069, 9.499, 5.8], [8.331, 10.044, 16.599], [5.866, 2.163, 19.49], [2.326, 9.636, 15.113], [3.713, 9.117, 21.96], [4.83, 7.369, 22.249], [6.195, 0.366, 23.721], [10.265, 3.896, 20.137], [3.711, 5.622, 21.96], [4.828, 0.368, 22.246], [9.775, 1.941, 18.103], [8.132, 8.773, 19.127], [7.494, 9.111, 23.349], [3.713, 2.12, 21.958], [10.495, 7.437, 20.12], [8.963, 5.615, 21.961], [6.239, 2.112, 21.763], [8.638, 0.362, 23.771], [10.348, 7.188, 17.152], [5.766, 5.615, 15.853], [2.245, 9.116, 23.353], [9.837, 5.724, 19.301], [3.389, 3.87, 23.773], [3.925, 6.075, 14.325], [7.228, 0.657, 19.353], [8.638, 3.86, 23.77], [4.828, 3.871, 22.246], [8.643, 7.364, 23.777], [7.49, 2.111, 23.347], [1.112, 9.14, 19.715], [0.114, 9.395, 17.947], [5.04, 3.89, 20.178], [2.242, 2.118, 23.348], [6.019, 5.487, 19.405], [0.946, 3.868, 23.722], [8.964, 9.111, 21.96], [6.335, 9.11, 19.659], [2.228, 3.109, 18.559], [10.082, 7.363, 22.252], [10.078, 3.863, 22.247], [0.993, 9.107, 21.769], [7.493, 5.612, 23.349], [7.943, 5.815, 19.294], [3.581, 10.328, 18.336], [3.394, 7.37, 23.779], [8.914, 0.026, 18.542], [0.609, 8.945, 15.698], [2.762, 8.619, 18.852], [4.857, 0.2, 20.028], [6.241, 9.11, 21.765], [6.201, 7.364, 23.723], [0.74, 2.176, 19.504], [2.08, 0.527, 19.516], [6.196, 3.866, 23.721], [2.242, 5.619, 23.352], [5.442, 9.273, 17.806], [0.989, 2.112, 21.765], [3.848, 9.061, 16.216], [8.602, 3.526, 16.997], [6.24, 5.614, 21.764], [6.394, 10.044, 12.91], [0.991, 5.612, 21.767], [7.06, 3.33, 18.464], [2.356, 0.553, 16.779], [3.388, 0.37, 23.771], [8.962, 2.111, 21.957], [1.414, 6.026, 14.631], [0.951, 7.363, 23.728], [0.947, 0.368, 23.722], [10.181, 0.303, 20.14], [10.131, 5.727, 15.619], [5.378, 7.328, 20.028], [10.078, 0.362, 22.247], [6.2, 3.275, 13.611], [2.644, 1.556, 15.828], [6.411, 0.165, 15.117], [6.211, 0.587, 13.801], [9.682, 3.89, 15.288], [5.74, 3.93, 14.651], [3.0, 2.778, 16.309], [6.084, 1.863, 13.407], [7.629, 5.203, 16.319], [2.531, 8.128, 13.761], [9.062, 6.874, 14.38], [2.58, 1.071, 14.552], [3.18, 2.699, 17.704], [8.797, 0.305, 14.282], [4.3, 1.964, 18.135], [0.156, 8.472, 16.905], [10.1, 4.796, 17.581], [7.885, 0.496, 15.542], [5.092, 8.586, 16.632], [2.609, 6.58, 13.844], [5.782, 7.631, 16.03], [5.104, 5.382, 17.644]]}, "structure_after_r2SCAN": {"cell_angstrom": [10.5, 10.5, 29.0], "elements": "Si O O Si O O Si O O O O O O O O O O O Si Si O Si O O O O Si Si O O Si O O Si Si O Si O Si Si O O O O Si Si O O O O O O O Si Si O O O Si Si Si O O Si O O O Si O O O Si O Hf Hf O Hf O O O Hf O O Hf O O O O O O Hf Hf Hf O O O O Hf O Hf Hf O O Hf Hf O O Hf O Hf Hf O Hf O Hf O Hf O O O O O Hf O O Hf O O O Hf O O O O O O O O O O O Hf O Hf B B O B O O O O O O O O B O O B O P B P O O", "tags": "1101100101110010011011110110010001000101000001111001001000110110100010101112221221122122211212112222111212211222211211112211221211212112212211121111111111111111111111", "positions_angstrom": [[6.773, -0.017, 11.61], [3.668, 6.724, 9.694], [6.627, 9.704, 5.364], [1.228, 0.312, 11.304], [6.823, 3.781, 12.488], [6.718, 4.893, 7.558], [4.509, 2.993, 8.271], [5.884, 2.917, 9.1], [7.6, 8.615, 7.656], [2.714, 10.399, 11.762], [5.396, 5.696, 11.306], [7.058, 9.71, 10.194], [5.556, 5.339, 5.221], [1.045, 4.351, 5.881], [3.873, 9.589, 9.664], [8.348, 3.036, 8.221], [1.243, 9.675, 5.495], [7.542, 4.681, 10.148], [1.027, 6.139, 11.204], [0.204, 8.68, 6.271], [4.693, 8.34, 11.583], [9.29, 10.166, 12.854], [8.495, 1.879, 15.794], [9.027, 8.083, 9.676], [4.457, 6.346, 7.34], [0.264, 0.301, 12.573], [5.005, 7.072, 10.58], [7.862, 9.688, 6.441], [9.864, 2.401, 6.184], [1.087, 4.616, 10.434], [4.021, 10.445, 8.381], [7.293, 3.114, 5.773], [2.915, 6.08, 5.248], [1.164, 3.204, 9.794], [3.371, 5.82, 8.403], [4.822, 3.277, 6.691], [7.117, 3.914, 8.802], [0.57, 9.856, 10.191], [1.555, 5.878, 6.137], [6.884, 5.121, 11.62], [3.652, 4.265, 8.82], [3.831, 10.454, 5.26], [1.917, 5.953, 7.718], [3.85, 1.557, 8.47], [6.113, 4.17, 6.219], [4.135, 9.835, 11.229], [6.293, 7.391, 9.597], [10.176, 6.177, 12.012], [8.285, 0.552, 11.893], [1.891, 1.73, 6.113], [5.171, 9.845, 7.399], [5.251, 0.527, 11.273], [8.015, 0.734, 6.929], [0.844, 2.901, 6.618], [9.058, 6.967, 12.91], [9.223, 9.119, 5.763], [2.683, 10.059, 7.545], [0.941, 3.118, 8.231], [0.08, 8.499, 9.44], [7.483, 8.443, 9.282], [2.395, 0.167, 6.058], [2.33, 6.19, 12.127], [9.184, 8.582, 12.531], [8.362, 2.306, 6.75], [0.96, 7.255, 10.01], [4.749, 7.971, 5.341], [0.517, 7.113, 5.88], [4.431, 6.442, 5.726], [7.681, 6.378, 12.255], [0.293, 8.938, 7.878], [1.291, 1.869, 10.606], [5.069, 9.499, 5.8], [8.65, 10.081, 16.841], [6.502, 2.041, 19.634], [2.929, 9.275, 15.307], [4.33, 9.026, 22.151], [5.447, 7.277, 22.44], [6.812, 0.274, 23.912], [10.883, 3.791, 20.29], [4.328, 5.531, 22.152], [5.445, 0.276, 22.437], [10.415, 1.734, 18.213], [8.645, 8.6, 19.23], [8.111, 9.02, 23.541], [4.33, 2.028, 22.15], [11.068, 7.315, 20.291], [9.58, 5.523, 22.152], [6.856, 2.02, 21.954], [9.255, 0.27, 23.962], [10.75, 6.982, 17.434], [6.634, 5.523, 16.151], [2.862, 9.024, 23.544], [10.438, 5.61, 19.396], [4.006, 3.778, 23.964], [4.064, 5.93, 13.976], [7.846, 0.479, 19.704], [9.255, 3.769, 23.961], [5.444, 3.779, 22.438], [9.26, 7.272, 23.968], [8.107, 2.019, 23.538], [1.651, 9.011, 19.922], [0.625, 9.225, 18.151], [5.743, 3.77, 20.339], [2.859, 2.026, 23.54], [6.614, 5.468, 19.703], [1.563, 3.777, 23.914], [9.581, 9.02, 22.151], [6.896, 9.024, 19.843], [2.777, 2.915, 18.612], [10.699, 7.272, 22.443], [10.695, 3.771, 22.438], [1.61, 9.015, 21.96], [8.11, 5.521, 23.541], [8.535, 5.578, 19.463], [4.141, 10.234, 18.651], [4.011, 7.279, 23.97], [9.458, -0.126, 18.749], [1.23, 8.597, 15.989], [3.292, 8.504, 19.036], [5.453, 0.121, 20.218], [6.858, 9.018, 21.956], [6.818, 7.272, 23.914], [1.332, 2.072, 19.694], [2.646, 0.421, 19.764], [6.813, 3.775, 23.912], [2.859, 5.527, 23.544], [5.897, 9.12, 17.955], [1.606, 2.02, 21.956], [4.504, 8.552, 16.133], [9.36, 3.211, 17.15], [6.857, 5.522, 21.956], [6.42, 10.011, 13.158], [1.608, 5.52, 21.958], [7.735, 2.924, 18.429], [3.099, 0.23, 16.933], [4.005, 0.278, 23.962], [9.579, 2.019, 22.148], [1.561, 6.006, 14.531], [1.568, 7.271, 23.919], [1.564, 0.276, 23.913], [10.748, 0.2, 20.313], [10.433, 5.609, 15.772], [5.924, 7.266, 20.247], [10.695, 0.271, 22.438], [6.455, 3.253, 13.736], [3.33, 1.22, 15.952], [6.724, 0.212, 15.351], [6.38, 0.585, 14.048], [10.318, 3.744, 15.397], [6.333, 3.992, 14.819], [3.619, 2.467, 16.398], [6.243, 1.853, 13.631], [8.457, 5.09, 16.562], [2.719, 8.073, 13.689], [9.218, 6.66, 14.441], [3.254, 0.695, 14.689], [3.766, 2.494, 17.8], [9.022, -0.121, 14.422], [4.892, 1.834, 18.308], [0.677, 8.239, 17.179], [10.753, 4.572, 17.725], [8.248, 0.415, 15.674], [5.707, 8.372, 16.78], [2.741, 6.508, 13.698], [6.602, 7.507, 16.268], [5.861, 5.267, 17.87]]}, "run_times": ["melt and quench of 2 cells with the learned potential PET-MAD, 64 runs (166 atoms): 1,981 to 5,864 s each on 4 vCPUs (AMD EPYC, Intel Xeon).", "r²SCAN relaxation, 127 runs (166 atoms): 99 to 917 s each on 16 vCPUs (AMD EPYC, Intel Xeon).", "HSE06 single point, 4 runs (166 atoms): 399 to 1,049 s each on 16 vCPUs (AMD EPYC, Intel Xeon)."]}